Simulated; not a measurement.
{"formula": "Nd(IO3)3", "space_group": "P2_1/c", "property": "point defect", "of": {"defect": "Zr on Nd's site"}, "method": {"name": "r²SCAN supercell at one k-point, searched from several starting structures in PBEsol, corrected for its size, and set against HSE06's band edges", "program": "VASP 6.6.1, with our DFT code for the band edges and the permittivity, and pydefect 0.10.1 for the correction"}, "notes": ["Charges from +1 to −1 were calculated, in a supercell of 104 atoms whose images lie 10.7 Å apart. There, at one mean-value k-point, away from Γ, VASP relaxed twelve defect structures with PBEsol, and then, with r²SCAN, the best at each charge that the defect held. A relaxation stops, often at its first step in the second functional, once it is predicted to gain under 4 meV more in the first or 8 meV in the second, and that gain is counted. One that runs out of steps may have up to 50 meV left. The size correction (after Kumagai and Oba) uses a static permittivity of 8.8 to 15.2 by axis.", "Where Zr has a partly filled d or f shell, its levels are less sure, since r²SCAN misplaces such a shell.", "Each charge's spin was chosen at a k-point that splits degenerate levels, and in PBEsol unless another came close there, so a higher one may be the true one. Only the nearest neighbours are listed, so longer bonds may be left out. HSE06 often makes so wide a gap too narrow, by a few tenths of an eV or, in the widest, by over 2 eV, so levels may lie further from one edge or both than is given, and one just inside the true gap may be missed. The edges' error also passes into the formation energies of charged states, and of those with a shallow or localised carrier.", "The remaining notes are on the crystal's structure and ground state.", "Nd is calculated as trivalent, with its 4f electrons held in the core, so their moment and levels are left out. Its PAW file is pslibrary's, regenerated with an added f projector that was set by agreement with VASP.", "The gap in r²SCAN is usually too narrow, but the 4f levels that are left out, above all Pr's and Tb's, can really lie inside a wide gap, and make the real one narrower still.", "The ground state's values with spin–orbit coupling are our DFT code's without it, plus the changes that VASP finds in r²SCAN, since our DFT code can't add it with our PAW files that hold 4f electrons in the core."], "caution": "Some of these results are doubtful; see the notes after them.", "values": {"host_band_gap_eV": 4.91, "stable_charges": [1, -1], "transition_levels": [{"charges": "+1/-1", "above_valence_band_eV": 3.18, "below_conduction_band_eV": 1.72}], "formation_energy_with_fermi_level_at_valence_band_top_eV": {"+1": -0.41, "0": 3.14, "-1": 5.96}, "formation_energy_with_fermi_level_in_mid_gap_eV": 2.05, "growth_for_these_energies": {"chemical_potentials_from_elements_at_0_K_eV": {"Zr": -11.05, "Nd": -9.66}, "in_equilibrium_with": ["I₂ gas at 1000 K and 1 bar", "solid Nd₃IO₈ (structure by analogy)", "solid ZrO₂ from the Materials Project"]}, "capture_of_a_carrier": {"charge_before": -1, "captures": "hole", "zero_phonon_line_eV": 2.82, "relaxation_energy_eV": 1.37, "mean_phonon_energy_meV": 39, "huang_rhys_factor": null, "classical_barrier_to_nonradiative_capture_eV": 0.39, "emission_peak_if_radiative_eV": 1.45, "emission_width_at_300_K_eV": 0.68}}, "structure": {"cell": {"a": 8.866, "b": 5.947, "c": 16.839, "beta": 114.56}, "sites": [["Nd", "4e", 0.1396, 0.2313, 0.0996], ["I", "4e", 0.0703, 0.1863, 0.3507], ["I", "4e", 0.3591, 0.6393, 0.5225], ["I", "4e", 0.4168, 0.5916, 0.801], ["O", "4e", 0.0609, 0.0528, 0.703], ["O", "4e", 0.0931, 0.0894, 0.458], ["O", "4e", 0.0952, 0.609, 0.67], ["O", "4e", 0.1349, 0.5975, 0.4911], ["O", "4e", 0.3338, 0.5892, 0.8829], ["O", "4e", 0.3428, 0.1834, 0.2548], ["O", "4e", 0.3595, 0.0859, 0.9471], ["O", "4e", 0.3702, 0.5003, 0.1329], ["O", "4e", 0.4028, 0.0304, 0.1194]], "relaxed_in": "r²SCAN", "starting_structure": "a calculated one from the Materials Project"}, "ground_state": {"method": "r²SCAN", "program": "our DFT code", "energy_above_hull_meV_per_atom": 0, "magnetic_order_without_4f_moments": "none"}, "notes_on_the_results": {"notes": ["Aligned by the mean electrostatic potential, HSE06's valence-band top lies 0.66 eV below r²SCAN's, and its conduction-band bottom 0.35 eV above r²SCAN's, whose gap is 3.90 eV with the supercell's settings. These values leave out spin–orbit coupling, which narrows the ground state's gap by 0.09 eV. The 4f electrons of Nd are held in the core, so any band edge, level or trapping that they would bring is left out. Unless it is said below, a deep level stays put while those edges move, so its depth changes by that edge's shift.", "The level (+1/−1) takes more than one electron at once (negative U), and there the charge 0 lies 0.36 eV higher.", "At a charge of +1, it has 8 O at 2.18 to 2.36 Å, where Nd had 9 O at 2.41 to 2.84 Å (of which 1 O is now 3.57 Å away), and lies 0.4 Å off the site. At a charge of −1, it has 7 O at 1.92 to 2.37 Å, where Nd had 9 O at 2.41 to 2.84 Å (of which 2 O are now 2.74 to 3.59 Å away), and lies 0.5 Å off the site, and one O atom has moved 1.2 Å off its site.", "By these energies the crystal can't form from I₂ and O₂ at 1000 K and 1 bar (−1.06 eV for I and −1.10 eV for O), so the growth that needs the least of those gases is taken, whether or not it is the best. The competing phases have Nd only as trivalent, so a real phase with another valence could raise the defect's least cost.", "At a charge of −1 the defect can capture a hole from the valence-band top, which frees 2.82 eV. The atoms then move, by 17.9 amu^½ Å in mass-weighted distance, and give 1.37 eV to phonons, so the emission peaks at 1.45 eV. Of that relaxation, 0.22 eV is the correction for the cell's size, mostly for the ions' polarisation beyond it. The motion and its forces are only those within the cell. By the forces that set off that motion, the phonons' mean energy is 39 meV, and so the Huang–Rhys factor is 35. That makes the band 0.54 eV wide at half its height in the cold, and 0.68 eV at 300 K. The two states' parabolas cross 0.39 eV up, which is the classical barrier to capture without light. Any error in HSE06's gap passes into these energies. This capture is at the level (0/−1), 2.82 eV above the valence-band top and 2.09 eV below the conduction-band bottom. That isn't among the levels above, since the state at a charge of 0 misses being stable by 0.36 eV where it comes nearest. In that state, with one unpaired electron and 79% of the atoms' spin on one I and one O, it has 8 O at 2.16 to 2.33 Å, where Nd had 9 O at 2.41 to 2.84 Å (of which 1 O is now 3.62 Å away), and lies 0.3 Å off the site. Stiff modes rule the phonons' mean energy, and far softer ones the atoms' motion, so that Huang–Rhys factor can't be trusted. This isn't the light of a transition within Zr's own d or f shells, which wasn't calculated. The hole is taken from its band's edge, though by this method it first traps itself in this crystal, by 0.54 eV, which would lower the zero-phonon line by as much. In our tests in GaN, this method's emission peaks were 0.15 to 0.9 eV too low.", "With the Fermi level less than 0.41 eV above the valence-band top its energy is below zero, so it would form until it had pushed the Fermi level back."], "on_the_method": {"known_error": "Twenty donors' levels were 0.15 eV from measured ones on average, but the seven deeper than 0.1 eV were 0.4 off and the worst 1.4; formation energies were 0.5 eV off for Schottky and Frenkel pairs, nearly all in halides, and a like calculation of neutral oxygen vacancies was 0.8 eV off."}}, "run_times": {"this_property": ["Our DFT code, r²SCAN single point (52 atoms, 12 k-points): 10 s on 16 vCPUs (AMD EPYC).", "Our DFT code, HSE06 single point with band energies (52 atoms, 8 k-points, bands at 2 k-points): 5.0 min on 32 vCPUs (Intel Xeon).", "Our DFT code, r²SCAN single point with band energies (52 atoms, 30 k-points, bands at 4 k-points): 18 s on 16 vCPUs (Intel Xeon).", "Our DFT code, r²SCAN DFPT Γ-point phonons, permittivity and Born charges with their ground state (52 atoms, 12 k-points, 48-point k-mesh for the field's response in a reduced basis): 86 min on 16 vCPUs (AMD EPYC).", "pydefect, finite-size charge corrections, 12 runs: 2 to 4 s each on 4 vCPUs, summing to 34 s.", "Its runs, timed or not, include those on the perfect crystal, and any on an element, but not those behind its hull of competing phases."]}}